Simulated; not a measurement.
{"formula": "Sn3GeTe4", "space_group": "P4/mmm", "property": "electron–phonon coupling and superconductivity", "method": {"name": "An attempt at harmonic phonons and their coupling to the electrons by linear response in r²SCAN, without spin–orbit coupling", "program": "dft", "known_error": "In our tests, several metals that have been made had an imaginary phonon in PBEsol, and of the 48 that didn't, three had one in r²SCAN."}, "notes": ["The second relaxation and the linear response have no dispersion forces."], "caution": "The crystal's structure or ground state is in some doubt; see the notes after the results.", "structure": {"cell": {"a": 4.416, "c": 12.463}, "sites": [["Sn", "1a", 0, 0, 0], ["Sn", "2h", 0.5, 0.5, 0.2531], ["Ge", "1b", 0, 0, 0.5], ["Te", "1c", 0.5, 0.5, 0], ["Te", "1d", 0.5, 0.5, 0.5], ["Te", "2g", 0, 0, 0.2581]], "relaxed_in": "r²SCAN+rVV10", "starting_structure": "a calculated one from the Alexandria database"}, "values": {"electron_phonon_coupling_lambda": null, "superconducting_temperature_K": null}, "ground_state": {"method": "r²SCAN+rVV10", "program": "dft", "energy_above_hull_meV_per_atom": 31, "magnetic_order": "none"}, "notes_on_the_results": {"notes": ["No value is given. In r²SCAN it has an imaginary harmonic phonon, of 12.6i meV at Γ. The crystal may distort, or be held by its atoms' own motion, or the functional may be wrong. Over the two modes of that frequency, Ge has 77% of the atoms' mean square displacement and Te 22%. That displacement is 100% in the plane of a and b. Of the mean square motion between Ge and its nearest neighbours (Te), 40% is along the bonds and the rest across them. For the linear response, the crystal was first relaxed again in r²SCAN, where its volume is 1.8% larger.", "The remaining notes are on the crystal's structure and ground state.", "The ground state's bands, in r²SCAN+rVV10, touch or overlap only slightly, and that functional can close a real gap."]}, "run_times": {"this_property": ["r²SCAN single point (8 atoms, 36 k-points): 4 s on 4 vCPUs (AMD EPYC).", "r²SCAN relaxation, 2 runs (8 atoms): 11 s (144 k-points, 4 steps) and 26 s (100 k-points, 5 steps) on 4 vCPUs.", "r²SCAN relaxation (8 atoms, 384 k-points, 4 steps): 17 s on 16 vCPUs (Intel Xeon).", "r²SCAN DFPT electron–phonon coupling with its ground state, Boltzmann resistivity and Eliashberg equations, stopped early after an imaginary phonon (8 atoms, 243 k-points, 9-point q-mesh): 3.2 min on 60 vCPUs (Intel Xeon).", "Together these used 3.3 vCPU-hours."]}}